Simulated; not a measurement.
{"formula": "FeRhAl2", "space_group": "P4/mmm", "property": "Bader charges", "method": {"name": "r²SCAN, with Bader's analysis of the density", "program": "our DFT code", "known_error": "In our tests on over 100 crystals, our DFT code's and VASP's mean charges of an element differed by 0.01 e in the median, and by about 0.3 e at most, in perchlorates, where our DFT code's match a calculation with all the electrons."}, "notes": ["A Bader charge is not an oxidation state: in a salt it's usually smaller, and in an alloy it also counts how the atoms share the space.", "Our own script averages the atoms' charges, and gives any maximum of the density on a bond between two like atoms of a non-metal or metalloid to those atoms.", "Electrons between the atoms, as in an electride, count as an atom's unless the density has a maximum there.", "The remaining notes are on the crystal's structure and ground state.", "r²SCAN puts the magnetic metals Cr, Fe and Co too low in energy beside many of their compounds, so one that has been made can seem unstable, most of all where that element is among its competing phases.", "r²SCAN can give a metal moments that are too large, or that the real one lacks, and can choose the wrong order."], "structure": {"cell": {"a": 4.255, "c": 2.85}, "sites": [["Fe", "1a", 0, 0, 0], ["Rh", "1c", 0.5, 0.5, 0], ["Al", "2e", 0, 0.5, 0.5]], "relaxed_in": "r²SCAN", "starting_structure": "a calculated one from the Open Quantum Materials Database"}, "values": {"mean_charges_e": {"Fe": -1.19, "Rh": -2.47, "Al": 1.83}, "mean_basin_volumes_Å3": {"Fe": 16.9, "Rh": 22.7, "Al": 6.0}}, "ground_state": {"method": "r²SCAN", "program": "our DFT code", "energy_above_hull_meV_per_atom": 45, "magnetic_order": "antiferromagnetic"}, "notes_on_the_results": {"notes": ["The remaining notes are on the crystal's structure and ground state.", "Another structure of this formula, one from the Materials Project in space group I4/mmm, lies 14 meV per atom below the crystal."]}, "run_times": {"this_property": ["Our DFT code, r²SCAN single point with Bader charges (8 atoms, 2,048 k-points, spin-polarised): 28 s on 16 vCPUs (AMD EPYC)."]}}